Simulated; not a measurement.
{"material": "amorphous Si₉₁Zr₉ oxide", "nominal_atomic_percent": {"O": 66.67, "Si": 30.33, "Zr": 3.0}, "how_its_cells_were_made": "The learned potential PET-MAD-S 1.6 cooled 6 melts of about 99 atoms (starting temperature 4200 to 4500 K) at 92 to 99 K/ps, with its pressure corrected to DFT's, to 45% of their starting temperature, and then to 300 K in a few ps. VASP, in r²SCAN+rVV10 without spin, then relaxed each glass's atoms and volume at 0 K. Springs kept the hot anions from pairing. So fast a quench leaves more disorder than a real glass has, and the composition may really crystallise or unmix.", "cell": "Number 5 of 6. One cell's values scatter about the glass's.", "atoms_in_the_cell": {"O": 66, "Si": 30, "Zr": 3}, "structure": {"method": "A learned potential's quench, last relaxed in r²SCAN+rVV10 by our DFT code.", "cubic_cell_side_angstrom": 11.544, "positions_angstrom": {"O": [[1.9, 8.01, 7.8], [6.05, 9.43, 4.97], [4.49, 9.64, 0.73], [9.06, 3.79, 9.73], [9.0, 2.77, 5.51], [5.89, 6.4, 6.21], [8.42, 7.24, 5.11], [3.66, 3.22, 1.09], [10.89, 10.04, 1.63], [2.08, 10.22, 1.64], [11.48, 5.24, 2.13], [10.55, 9.52, 5.35], [6.25, 8.81, 2.42], [4.6, 4.32, 10.52], [5.09, 1.43, 8.44], [4.27, 10.38, 3.25], [11.4, 2.76, 1.68], [0.57, 0.23, 0.13], [0.51, 0.45, 2.78], [3.25, 6.05, 5.98], [11.36, 2.5, 4.28], [9.62, 8.13, 2.93], [9.12, 8.42, 0.46], [11.54, 7.6, 1.16], [0.48, 7.23, 3.77], [8.38, 6.25, 10.64], [9.4, 3.75, 3.08], [2.21, 2.35, 3.05], [10.01, 1.3, 10.41], [3.87, 5.32, 3.47], [0.5, 0.56, 9.04], [5.28, 1.43, 5.78], [3.55, 3.71, 8.28], [10.48, 4.9, 5.09], [8.6, 8.64, 9.53], [0.06, 3.22, 9.38], [10.96, 7.87, 8.73], [4.3, 6.3, 8.82], [10.66, 10.16, 10.23], [9.08, 0.21, 6.03], [1.93, 4.29, 10.9], [0.55, 3.66, 6.81], [9.92, 2.03, 7.86], [10.96, 5.4, 10.63], [4.65, 9.08, 7.14], [4.76, 6.99, 1.33], [6.22, 3.84, 5.45], [6.4, 11.0, 7.13], [1.14, 5.73, 8.83], [1.48, 4.86, 4.68], [0.08, 0.21, 6.3], [7.95, 5.56, 6.97], [3.64, 3.52, 5.36], [9.34, 4.33, 0.7], [3.78, 0.69, 1.58], [6.6, 8.16, 11.33], [2.64, 1.41, 7.59], [0.14, 6.44, 6.57], [7.39, 1.82, 7.34], [4.17, 7.86, 3.72], [2.29, 6.67, 1.98], [5.96, 4.39, 8.12], [7.23, 8.45, 7.09], [4.86, 2.42, 3.37], [9.96, 10.14, 7.78], [3.24, 2.08, 10.22]], "Si": [[10.43, 4.06, 1.85], [5.03, 2.8, 4.95], [3.33, 3.46, 11.09], [3.08, 4.94, 4.85], [10.35, 10.76, 6.33], [0.62, 2.03, 2.94], [3.63, 2.1, 8.63], [10.07, 2.58, 9.42], [3.65, 2.14, 2.3], [8.14, 7.86, 10.88], [8.83, 1.67, 6.67], [0.64, 10.97, 1.53], [6.0, 1.01, 7.17], [3.65, 10.62, 1.76], [6.48, 4.88, 6.68], [0.7, 6.66, 2.28], [5.21, 9.12, 3.64], [5.55, 8.39, 1.0], [10.04, 3.44, 4.51], [11.21, 0.15, 10.34], [3.77, 6.7, 2.61], [10.29, 8.56, 1.54], [6.09, 9.52, 6.59], [7.46, 7.02, 6.34], [0.38, 4.94, 5.87], [0.68, 4.66, 9.94], [4.62, 4.74, 8.96], [9.39, 5.01, 10.79], [0.63, 7.06, 8.03], [10.06, 9.2, 9.07]], "Zr": [[10.31, 7.7, 4.68], [0.72, 1.69, 7.43], [3.71, 7.38, 7.31]]}}, "density": {"method": "The volume that VASP's r²SCAN+rVV10 gave after the learned potential's quench.", "known_error": "It was 4% from the measured density (root mean square) in 45 oxide glasses and dense films.", "g_per_cm3": 2.34}, "thermal_conductivity": {"method": "Calculated by the harmonic theory of Allen and Feldman, in r²SCAN+rVV10 without spin, by our plane-wave PAW DFT code. That relaxed the cell's atoms again at its volume, to 0.003 eV/Å, and found its force constants by perturbation theory, at 500 eV and Γ. They were interpolated to 4×4×4 wavevectors, with the long-ranged forces of the Born charges. A mode's diffusivity sums its couplings to the others by the heat flux, and we gave that sum's delta function a Gaussian's standard deviation of 1.5 meV, which is four spacings of the lower half of the modes. The modes have Bose–Einstein statistics, and the structure is frozen at every temperature. Anharmonicity, the long free paths of sound waves, any electrons' heat and a film's interfaces are left out.", "known_error": "It usually reads low, and it failed its check on films. For about 55 bulk oxide glasses at room temperature, it gave a median 0.8 of the measured value, and 0.65 to 1.1 for eight in ten. About a quarter of those were measured as diffusivities, which we multiplied by our own heat capacities. For 19 oxide and nitride films the median was 0.8 too, but that range was 0.5 to 1.6, and it predicted the changes between one laboratory's films no better than assuming none. In–Zn and In–Ga–Zn oxides read 0.45 to 0.75, and no oxide of Hf or Zr could be checked. Other temperatures are nearly unchecked, and the cold values can be much lower still, as Si₃N₄'s was at 100 K.", "at_300_k_w_per_m_k": 0.682, "along_x_y_and_z_at_300_k_w_per_m_k": [0.552, 0.836, 0.657], "by_temperature_w_per_m_k": {"100 K": 0.332, "150 K": 0.463, "200 K": 0.558, "250 K": 0.628, "300 K": 0.682, "400 K": 0.759, "500 K": 0.809, "600 K": 0.842}}, "dielectric_response": {"method": "Perturbation theory in r²SCAN+rVV10 by our DFT code, on a shifted 2×2×2 mesh, with the ions' part from the harmonic modes at Γ. One soft mode can dominate that part in a cell.", "known_error": "These weren't themselves checked against measurements. In 356 oxide cells both constants were a median 2% above those of a method in VASP, whose static constant erred by about 25% against measured oxides. That one was 1.6 to 1.8 times too high for five of nine films with much La or Zr, and only 0.4 to 0.6 of the four highest measured constants, those of Nb₂O₅, SrTa₂O₆, LaLuO₃ and a bismuth borate.", "electronic_dielectric_constant": 2.22, "static_dielectric_constant": 4.16, "mean_born_charges_e": {"O": -1.64, "Si": 3.2, "Zr": 4.15}}, "run_times": ["r²SCAN+rVV10 relaxation, perturbation theory with a field and Allen–Feldman sums in our DFT code (99 atoms): 442 s on 16 vCPUs (AMD EPYC)."]}